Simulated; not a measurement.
{"formula": "MgCdSi2P4", "space_group": "I-4", "property": "quasiparticle band gap", "method": {"name": "G₀W₀ from r²SCAN, without phonons or spin–orbit coupling, but for the values that name the coupling", "program": "dft", "known_error": "In our tests on 44 semiconductors without heavy atoms, none an oxide, G₀W₀ from r²SCAN missed the measured band gap by 0.15 eV on average, and was more often too wide."}, "notes": ["Those differ slightly, which adds to the error of any difference between the runs, and can by itself fail a check.", "For the gap with spin–orbit coupling, each band edge is moved as the coupling moves it in r²SCAN.", "The DFT code gives the quasiparticle levels, and our own scripts extrapolate them in plane waves and k-points and interpolate them onto a denser mesh of k-points."], "values": {"band_gap_eV": 2.31, "gap_type": "direct", "valence_top_at": "Γ", "conduction_bottom_at": "Γ", "least_direct_gap_eV": 2.31, "numerical_error_eV": 0.06, "quasiparticle_weight_at_valence_top": 0.77, "quasiparticle_weight_at_conduction_bottom": 0.8, "gap_between_the_same_states_in_r²SCAN_eV": 1.72, "gap_between_the_same_states_with_bare_exchange_eV": 6.9, "band_gap_with_spin_orbit_eV": 2.3, "least_direct_gap_with_spin_orbit_eV": 2.3}, "structure": {"cell": {"a": 5.702, "c": 10.355}, "sites": [["Mg", "2a", 0, 0, 0], ["Cd", "2c", 0, 0.5, 0.25], ["Si", "2b", 0, 0, 0.5], ["Si", "2d", 0, 0.5, 0.75], ["P", "8g", 0.2056, 0.253, 0.6231]], "relaxed_in": "r²SCAN", "starting_structure": "a calculated one from the Open Quantum Materials Database"}, "ground_state": {"method": "r²SCAN", "program": "dft", "energy_above_hull_meV_per_atom": 0, "band_gap_eV": 1.72, "magnetic_order": "none"}, "notes_on_the_results": {"notes": ["On 64 k-points, with the screening and the empty bands cut off at 100 eV, G₀W₀'s gap is an unconverged 2.14 eV. Extrapolating the mesh, from 32 and 64 points, changes that by +0.01 eV. Extrapolating the basis, by runs with harder PAW files and cutoffs of up to 260 eV on a coarser mesh, and by a remainder that is fitted to higher cutoffs in small cells, changes it by +0.16 eV. The numerical error is about ±0.06 eV, mostly from the basis.", "Spin–orbit coupling changes r²SCAN's gap by under 0.02 eV."]}, "run_times": {"this_property": ["G₀W₀@r²SCAN quasiparticle energies with their ground state, 4 runs (8 atoms, 411 bands, 100 eV screening cutoff): from 8 s (4 k-points) to 67 s (4×4×4 k-mesh) on 4 vCPUs (AMD EPYC), summing to 2.0 min.", "G₀W₀@r²SCAN quasiparticle energies with their ground state, 3 runs (8 atoms, 4 k-points): from 33 s (440 bands, 105 eV screening cutoff) to 6.0 min (1,631 bands, 260 eV screening cutoff) on 4 vCPUs (AMD EPYC), summing to 7.9 min.", "r²SCAN single point with band energies, 2 runs (8 atoms, 4×4×4 k-mesh): 7 s (bands at 5 k-points) and 8 s (bands at 6 k-points) on 4 vCPUs (AMD EPYC).", "r²SCAN+SOC single point with band energies (8 atoms, 4×4×4 k-mesh, with a search for the band edges over many further k-points): 8 s on 16 vCPUs (AMD EPYC).", "Together these used 43 vCPU-minutes."]}}